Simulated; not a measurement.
{"formula": "Li3Ga(BO3)2", "space_group": "P-1", "property": "infrared spectrum", "method": {"name": "r²SCAN, from the harmonic vibrations at Γ and the Born charges", "program": "dft", "known_error": "In our tests of r²SCAN on 200 measured infrared and Raman lines of 41 crystals, half of the frequencies were within 1.6% and nine in ten within 7%, soft ones worst, but no intensity was compared with a measurement."}, "notes": ["By symmetry, the optical modes are 36Ag, seen in Raman spectra alone; and 33Au, seen in infrared spectra alone.", "Only a few kinds of bond are examined in naming a mode's motion, so it may also stretch others.", "The lines are at their harmonic, transverse frequencies. Stability away from Γ wasn't calculated. Intensities are areas, averaged over directions and for a mole of the formula as it's written. A relative one has the largest as 100, and is null where symmetry forbids the line. Only the main shares of the kinetic energy are given.", "The remaining notes are on the crystal's structure and ground state.", "The gap in r²SCAN is typically 20 to 30% too narrow, by our tests."], "caution": "Some of these results are doubtful; see the notes after them.", "structure": {"cell": {"a": 4.924, "b": 6.202, "c": 7.895, "alpha": 74.67, "beta": 90.84, "gamma": 90.46}, "sites": [["Li", "2i", 0.1761, 0.5335, 0.26], ["Li", "2i", 0.1659, 0.2425, 0.6085], ["Li", "2i", 0.3223, 0.4021, 0.9259], ["Ga", "2i", 0.3541, 0.0512, 0.2688], ["B", "2i", 0.1613, 0.8248, 0.9105], ["B", "2i", 0.3408, 0.6742, 0.5703], ["O", "2i", 0.1217, 0.1737, 0.0902], ["O", "2i", 0.2063, 0.5111, 0.6832], ["O", "2i", 0.2236, 0.7833, 0.4078], ["O", "2i", 0.2995, 0.6684, 0.0305], ["O", "2i", 0.2895, 0.9857, 0.778], ["O", "2i", 0.3894, 0.2661, 0.3985]], "relaxed_in": "r²SCAN", "starting_structure": "a calculated one from the Materials Project"}, "values": {"infrared_active_lines": 33, "strongest_line_cm-1": 1181, "its_intensity_km_per_mol": 1622, "total_intensity_km_per_mol": 7886, "highest_polar_longitudinal_frequency_cm-1": 1477, "lines": [{"frequency_cm-1": 92, "symmetry": "Ag", "relative_intensity": null, "raman_active": true, "kinetic_energy": "Ga 53%, O 38%"}, {"frequency_cm-1": 116, "symmetry": "Ag", "relative_intensity": null, "raman_active": true, "kinetic_energy": "O 47%, Ga 42%"}, {"frequency_cm-1": 126, "symmetry": "Ag", "relative_intensity": null, "raman_active": true, "kinetic_energy": "Ga 45%, O 41%"}, {"frequency_cm-1": 128, "symmetry": "Au", "relative_intensity": 2, "raman_active": false, "kinetic_energy": "O 57%, Ga 21%"}, {"frequency_cm-1": 148, "symmetry": "Ag", "relative_intensity": null, "raman_active": true, "kinetic_energy": "O 71%", "motion": "shifts BO₃ groups"}, {"frequency_cm-1": 163, "symmetry": "Ag", "relative_intensity": null, "raman_active": true, "kinetic_energy": "O 65%, Ga 19%"}, {"frequency_cm-1": 167, "symmetry": "Au", "relative_intensity": 3, "raman_active": false, "kinetic_energy": "O 71%, Li 16%"}, {"frequency_cm-1": 173, "symmetry": "Au", "relative_intensity": 0, "raman_active": false, "kinetic_energy": "O 70%, Ga 16%"}, {"frequency_cm-1": 195, "symmetry": "Ag", "relative_intensity": null, "raman_active": true, "kinetic_energy": "O 76%"}, {"frequency_cm-1": 204, "symmetry": "Au", "relative_intensity": 5, "raman_active": false, "kinetic_energy": "O 61%, Li 21%"}, {"frequency_cm-1": 209, "symmetry": "Au", "relative_intensity": 2, "raman_active": false, "kinetic_energy": "O 67%, Ga 17%"}, {"frequency_cm-1": 212, "symmetry": "Ag", "relative_intensity": null, "raman_active": true, "kinetic_energy": "O 76%, Li 15%"}, {"frequency_cm-1": 220, "symmetry": "Ag", "relative_intensity": null, "raman_active": true, "kinetic_energy": "O 82%", "motion": "turns BO₃ groups"}, {"frequency_cm-1": 234, "symmetry": "Au", "relative_intensity": 6, "raman_active": false, "kinetic_energy": "O 80%", "motion": "turns BO₃ groups"}, {"frequency_cm-1": 240, "symmetry": "Ag", "relative_intensity": null, "raman_active": true, "kinetic_energy": "O 48%, Li 38%"}, {"frequency_cm-1": 257, "symmetry": "Ag", "relative_intensity": null, "raman_active": true, "kinetic_energy": "O 64%", "motion": "shifts BO₃ groups"}, {"frequency_cm-1": 264, "symmetry": "Au", "relative_intensity": 6, "raman_active": false, "kinetic_energy": "O 61%, Ga 20%"}, {"frequency_cm-1": 278, "symmetry": "Au", "relative_intensity": 1, "raman_active": false, "kinetic_energy": "O 75%"}, {"frequency_cm-1": 286, "symmetry": "Ag", "relative_intensity": null, "raman_active": true, "kinetic_energy": "O 78%"}, {"frequency_cm-1": 296, "symmetry": "Ag", "relative_intensity": null, "raman_active": true, "kinetic_energy": "O 49%, Li 39%"}, {"frequency_cm-1": 310, "symmetry": "Au", "relative_intensity": 1, "raman_active": false, "kinetic_energy": "Li 61%, O 31%"}, {"frequency_cm-1": 342, "symmetry": "Au", "relative_intensity": 7, "raman_active": false, "kinetic_energy": "Li 60%, O 33%"}, {"frequency_cm-1": 352, "symmetry": "Ag", "relative_intensity": null, "raman_active": true, "kinetic_energy": "Li 74%, O 20%"}, {"frequency_cm-1": 368, "symmetry": "Ag", "relative_intensity": null, "raman_active": true, "kinetic_energy": "Li 74%, O 17%"}, {"frequency_cm-1": 370, "symmetry": "Au", "relative_intensity": 7, "raman_active": false, "kinetic_energy": "Li 41%, O 40%"}, {"frequency_cm-1": 389, "symmetry": "Ag", "relative_intensity": null, "raman_active": true, "kinetic_energy": "O 59%, Li 20%"}, {"frequency_cm-1": 402, "symmetry": "Au", "relative_intensity": 9, "raman_active": false, "kinetic_energy": "Li 43%, O 41%"}, {"frequency_cm-1": 420, "symmetry": "Ag", "relative_intensity": null, "raman_active": true, "kinetic_energy": "Li 61%, O 29%"}, {"frequency_cm-1": 427, "symmetry": "Au", "relative_intensity": 10, "raman_active": false, "kinetic_energy": "Li 58%, O 31%"}, {"frequency_cm-1": 439, "symmetry": "Ag", "relative_intensity": null, "raman_active": true, "kinetic_energy": "O 46%, Li 31%, Ga 18%"}, {"frequency_cm-1": 442, "symmetry": "Au", "relative_intensity": 3, "raman_active": false, "kinetic_energy": "O 66%, Li 17%"}, {"frequency_cm-1": 445, "symmetry": "Ag", "relative_intensity": null, "raman_active": true, "kinetic_energy": "Li 53%, O 35%"}, {"frequency_cm-1": 457, "symmetry": "Au", "relative_intensity": 18, "raman_active": false, "kinetic_energy": "Li 65%, O 27%"}, {"frequency_cm-1": 479, "symmetry": "Ag", "relative_intensity": null, "raman_active": true, "kinetic_energy": "Li 66%, O 22%"}, {"frequency_cm-1": 481, "symmetry": "Au", "relative_intensity": 6, "raman_active": false, "kinetic_energy": "Li 80%, O 18%"}, {"frequency_cm-1": 488, "symmetry": "Au", "relative_intensity": 29, "raman_active": false, "kinetic_energy": "Li 79%, O 17%"}, {"frequency_cm-1": 490, "symmetry": "Ag", "relative_intensity": null, "raman_active": true, "kinetic_energy": "O 60%, Li 23%"}, {"frequency_cm-1": 494, "symmetry": "Au", "relative_intensity": 2, "raman_active": false, "kinetic_energy": "Li 50%, O 37%"}, {"frequency_cm-1": 507, "symmetry": "Au", "relative_intensity": 6, "raman_active": false, "kinetic_energy": "O 44%, Li 39%"}, {"frequency_cm-1": 513, "symmetry": "Ag", "relative_intensity": null, "raman_active": true, "kinetic_energy": "Li 86%"}, {"frequency_cm-1": 526, "symmetry": "Ag", "relative_intensity": null, "raman_active": true, "kinetic_energy": "Li 84%"}, {"frequency_cm-1": 530, "symmetry": "Au", "relative_intensity": 26, "raman_active": false, "kinetic_energy": "Li 69%, O 27%"}, {"frequency_cm-1": 531, "symmetry": "Ag", "relative_intensity": null, "raman_active": true, "kinetic_energy": "Li 58%, O 35%"}, {"frequency_cm-1": 537, "symmetry": "Au", "relative_intensity": 13, "raman_active": false, "kinetic_energy": "Li 75%, O 20%"}, {"frequency_cm-1": 544, "symmetry": "Ag", "relative_intensity": null, "raman_active": true, "kinetic_energy": "Li 72%, O 24%"}, {"frequency_cm-1": 601, "symmetry": "Au", "relative_intensity": 2, "raman_active": false, "kinetic_energy": "O 76%", "motion": "bends BO₃ groups"}, {"frequency_cm-1": 604, "symmetry": "Ag", "relative_intensity": null, "raman_active": true, "kinetic_energy": "O 81%", "motion": "bends BO₃ groups"}, {"frequency_cm-1": 668, "symmetry": "Au", "relative_intensity": 6, "raman_active": false, "kinetic_energy": "B 55%, O 41%", "motion": "bends BO₃ groups"}, {"frequency_cm-1": 687, "symmetry": "Ag", "relative_intensity": null, "raman_active": true, "kinetic_energy": "O 59%, B 33%", "motion": "bends BO₃ groups"}, {"frequency_cm-1": 698, "symmetry": "Au", "relative_intensity": 3, "raman_active": false, "kinetic_energy": "O 89%", "motion": "bends BO₃ groups"}, {"frequency_cm-1": 699, "symmetry": "Au", "relative_intensity": 21, "raman_active": false, "kinetic_energy": "O 54%, B 41%", "motion": "bends BO₃ groups"}, {"frequency_cm-1": 703, "symmetry": "Ag", "relative_intensity": null, "raman_active": true, "kinetic_energy": "O 84%", "motion": "bends BO₃ groups"}, {"frequency_cm-1": 716, "symmetry": "Ag", "relative_intensity": null, "raman_active": true, "kinetic_energy": "O 49%, B 47%", "motion": "bends BO₃ groups"}, {"frequency_cm-1": 732, "symmetry": "Ag", "relative_intensity": null, "raman_active": true, "kinetic_energy": "O 83%", "motion": "bends BO₃ groups"}, {"frequency_cm-1": 734, "symmetry": "Au", "relative_intensity": 3, "raman_active": false, "kinetic_energy": "O 80%", "motion": "bends BO₃ groups"}, {"frequency_cm-1": 744, "symmetry": "Au", "relative_intensity": 6, "raman_active": false, "kinetic_energy": "B 55%, O 40%", "motion": "bends BO₃ groups"}, {"frequency_cm-1": 768, "symmetry": "Ag", "relative_intensity": null, "raman_active": true, "kinetic_energy": "B 66%, O 32%", "motion": "bends BO₃ groups"}, {"frequency_cm-1": 922, "symmetry": "Au", "relative_intensity": 5, "raman_active": false, "kinetic_energy": "O 95%", "motion": "stretches B–O symmetrically"}, {"frequency_cm-1": 935, "symmetry": "Ag", "relative_intensity": null, "raman_active": true, "kinetic_energy": "O 94%", "motion": "stretches B–O symmetrically"}, {"frequency_cm-1": 969, "symmetry": "Au", "relative_intensity": 3, "raman_active": false, "kinetic_energy": "O 97%", "motion": "stretches B–O symmetrically"}, {"frequency_cm-1": 975, "symmetry": "Ag", "relative_intensity": null, "raman_active": true, "kinetic_energy": "O 97%", "motion": "stretches B–O symmetrically"}, {"frequency_cm-1": 1137, "symmetry": "Ag", "relative_intensity": null, "raman_active": true, "kinetic_energy": "B 72%, O 27%", "motion": "stretches B–O antisymmetrically"}, {"frequency_cm-1": 1181, "symmetry": "Au", "relative_intensity": 100, "raman_active": false, "kinetic_energy": "B 73%, O 27%", "motion": "stretches B–O antisymmetrically"}, {"frequency_cm-1": 1195, "symmetry": "Ag", "relative_intensity": null, "raman_active": true, "kinetic_energy": "B 72%, O 27%", "motion": "stretches B–O antisymmetrically"}, {"frequency_cm-1": 1199, "symmetry": "Au", "relative_intensity": 66, "raman_active": false, "kinetic_energy": "B 72%, O 28%", "motion": "stretches B–O antisymmetrically"}, {"frequency_cm-1": 1356, "symmetry": "Ag", "relative_intensity": null, "raman_active": true, "kinetic_energy": "B 71%, O 28%", "motion": "stretches B–O antisymmetrically"}, {"frequency_cm-1": 1365, "symmetry": "Au", "relative_intensity": 90, "raman_active": false, "kinetic_energy": "B 72%, O 28%", "motion": "stretches B–O antisymmetrically"}, {"frequency_cm-1": 1398, "symmetry": "Ag", "relative_intensity": null, "raman_active": true, "kinetic_energy": "B 71%, O 29%", "motion": "stretches B–O antisymmetrically"}, {"frequency_cm-1": 1416, "symmetry": "Au", "relative_intensity": 16, "raman_active": false, "kinetic_energy": "B 71%, O 29%", "motion": "stretches B–O antisymmetrically"}]}, "ground_state": {"method": "r²SCAN", "program": "dft", "energy_above_hull_meV_per_atom": 14, "magnetic_order": "none"}, "notes_on_the_results": {"notes": ["The second strongest line, at 1365 cm⁻¹, is 90% as strong as the strongest, so a small error could make them change places.", "The Born charges, as means over directions and each element's atoms, are 1.05 for Li, 2.72 for Ga, 2.07 for B and −1.67 for O. A line's dipole needn't follow from the mean Born charges, since their principal values run from 0.80 to 2.94 for B and from −2.72 to −0.98 for O.", "The remaining notes are on the crystal's structure and ground state.", "The crystal's relaxation moved far from the starting structure."]}, "run_times": {"this_property": ["r²SCAN DFPT Γ-point phonons, permittivity and Born charges with their ground state (24 atoms, 48 k-points, further k-points of its own for the field's response): 70 s on 16 vCPUs (Intel Xeon)."]}}